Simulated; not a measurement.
{"formula": "C14H18Cl2N6O6Pd", "space_group": "P-1", "property": "orbital make-up of the electronic states", "method": {"name": "r²SCAN+rVV10, with Löwdin's projections of the states", "program": "our DFT code", "known_error": "In our tests on 61 crystals, our DFT code and VASP agreed within 0.05 eV on a centre and 1 point on a share nine times in ten, but another choice of orbitals often changes a share by 10 to 60% of itself, and typically moves a centre by 0.1 eV, or by 0.3 for an early metal's d and 0.7 for a metal's p."}, "notes": ["Our DFT code projects the states on free atoms' orbitals, made orthogonal by Löwdin's method, and our own script averages over energy, so counts and shares are approximate.", "A shell's centre is the mean energy of the middle 80% of its filled states, over all its element's atoms, and its marks are the means around their 10% and 90% points. Its count includes its share of the bonds, so a formally empty shell has one too.", "Energies are from the valence-band top, and states are counted down to −12 eV. A shell may have gaps between its marks, so its centre is a mean and needn't be a level. Weight in a distant band can pull a mark far out, and the centre too.", "The shares of the highest filled and the lowest empty state are means over any states that are degenerate with them. Those within 0.3 eV can differ, since a flatter band nearby can outweigh that state.", "The rest of the states lies in shells that aren't named, such as most elements' outer s, or in no orbital, as between the atoms. Most metals' empty p shells aren't projected on, so their neighbours' counts and shares take in part of that weight.", "The remaining notes are on the crystal's structure and ground state.", "In a crystal of molecules, the gap in r²SCAN+rVV10 was typically 35 to 45% narrower than by G₀W₀ in our tests."], "caution": "Some of these results are doubtful; see the notes after them.", "structure": {"cell": {"a": 7.319, "b": 8.07, "c": 8.921, "alpha": 75.43, "beta": 76.16, "gamma": 70.9}, "sites": [["Pd", "1a", 0, 0, 0], ["C", "2i", 0.0673, 0.4239, 0.311], ["C", "2i", 0.0835, 0.1407, 0.6515], ["C", "2i", 0.2069, 0.7741, 0.4253], ["C", "2i", 0.2281, 0.8374, 0.2664], ["C", "2i", 0.2952, 0.1203, 0.6395], ["C", "2i", 0.3613, 0.526, 0.8499], ["C", "2i", 0.4145, 0.9499, 0.7138], ["O", "2i", 0.0784, 0.2375, 0.3737], ["O", "2i", 0.3642, 0.2418, 0.5634], ["O", "2i", 0.4555, 0.6654, 0.818], ["N", "2i", 0.0122, 0.7867, 0.4727], ["N", "2i", 0.0486, 0.8912, 0.2212], ["N", "2i", 0.3362, 0.8208, 0.7528], ["H", "2i", 0.0842, 0.4937, 0.6669], ["H", "2i", 0.118, 0.4284, 0.1856], ["H", "2i", 0.1643, 0.4628, 0.3625], ["H", "2i", 0.2067, 0.5766, 0.8987], ["H", "2i", 0.3089, 0.7292, 0.5061], ["H", "2i", 0.3585, 0.8501, 0.183], ["H", "2i", 0.3776, 0.4779, 0.7421], ["H", "2i", 0.4371, 0.4194, 0.9347], ["H", "2i", 0.4369, 0.0647, 0.2725], ["Cl", "2i", 0.188, 0.1881, 0.981]], "relaxed_in": "r²SCAN+rVV10", "starting_structure": "a measured one from the Crystallography Open Database"}, "values": {"filled_shells": {"Pd 4d": {"electrons_per_atom": 8.7, "centre_eV": -1.53, "lower_mark_eV": -4.7, "upper_mark_eV": -0.1}, "C 2p": {"electrons_per_atom": 2.7, "centre_eV": -5.7, "lower_mark_eV": -10.0, "upper_mark_eV": -1.3}, "O 2p": {"electrons_per_atom": 4.2, "centre_eV": -4.38, "lower_mark_eV": -8.2, "upper_mark_eV": -1.2}, "N 2p": {"electrons_per_atom": 3.1, "centre_eV": -5.42, "lower_mark_eV": -9.9, "upper_mark_eV": -1.6}, "H 1s": {"electrons_per_atom": 0.7, "centre_eV": -6.03, "lower_mark_eV": -10.4, "upper_mark_eV": -2.9}, "Cl 3p": {"electrons_per_atom": 5.5, "centre_eV": -1.75, "lower_mark_eV": -3.7, "upper_mark_eV": -0.3}}, "shares_within_0.3_eV_of_the_valence_band_top_percent": {"Pd 4d": 58, "Cl 3p": 26, "C 2p": 4, "N 2p": 3, "O 2p": 2, "H 1s": 1, "the rest": 6}, "shares_within_0.3_eV_of_the_conduction_band_bottom_percent": {"C 2p": 34, "N 2p": 28, "O 2p": 27, "Cl 3p": 3, "Pd 4d": 3, "H 1s": 1, "the rest": 3}, "shares_of_the_highest_filled_state_percent": {"Pd 4d": 51, "Cl 3p": 42, "N 2p": 2, "O 2p": 1, "C 2p": 1, "the rest": 2}, "shares_of_the_lowest_empty_state_percent": {"C 2p": 36, "O 2p": 30, "N 2p": 29, "H 1s": 2, "Cl 3p": 1, "the rest": 3}}, "ground_state": {"method": "r²SCAN+rVV10", "program": "our DFT code", "energy_above_hull_meV_per_atom": 443, "magnetic_order": "none"}, "notes_on_the_results": {"notes": ["What a shell has below the lowest energy that is counted, as in the 2s bands of N, O and F, is left out, so its count can be short. That limit may run through a band here, so the marks and centres of H 1s may depend on it.", "The remaining notes are on the crystal's structure and ground state.", "Its volume ends 7% smaller than in the measured structure from which it began. The calculation leaves out thermal and zero-point expansion."]}, "run_times": {"this_property": ["Our DFT code, r²SCAN+rVV10 single point with density of states (47 atoms, 48 k-points, 448-point k-mesh for the density of states): 96 s on 16 vCPUs (AMD EPYC)."]}}